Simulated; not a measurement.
{"material": "amorphous Si₇₆N₂₄ at 2.488 g/cm³", "nominal_atomic_percent": {"N": 24.0, "Si": 76.0}, "how_its_cells_were_made": "Learned potentials (NEPs) cooled 6 melts of about 100 atoms (starting temperature 2900 to 3400 K) at 5 to 22 K/ps, at the stated density. Of several coolings of each, the amorphous one of lowest energy was annealed by the learned potential PET-MAD. The amorphous ones were 6 from NEP89. VASP, in r²SCAN+rVV10 without spin, then relaxed each glass's atoms at 0 K. Springs hindered gas molecules from forming while it was hot. The density is an input. So fast a quench leaves far more dangling bonds than a real film has, and the composition may really crystallise or unmix.", "cell": "Number 5 of 6. One cell's values scatter about the glass's.", "atoms_in_the_cell": {"N": 24, "Si": 76}, "structure": {"method": "A learned potential's quench, last relaxed in r²SCAN+rVV10 by our DFT code.", "cubic_cell_side_angstrom": 11.814, "positions_angstrom": {"N": [[5.51, 7.28, 10.53], [5.62, 2.99, 0.85], [8.83, 5.12, 7.33], [3.62, 5.72, 9.28], [0.7, 7.43, 9.67], [8.6, 1.47, 8.36], [10.4, 2.68, 10.26], [7.73, 1.2, 1.21], [2.91, 6.72, 6.71], [4.11, 5.28, 0.18], [5.64, 7.78, 7.75], [1.03, 5.07, 8.18], [6.26, 5.23, 8.53], [3.75, 4.14, 7.42], [8.11, 7.19, 9.23], [1.38, 1.87, 10.43], [4.91, 3.3, 10.04], [10.21, 9.23, 9.92], [10.37, 1.14, 1.97], [0.3, 11.19, 10.11], [7.61, 2.49, 10.66], [10.41, 5.48, 9.76], [9.47, 0.17, 11.02], [10.51, 7.34, 7.77]], "Si": [[2.68, 9.4, 2.05], [3.91, 6.54, 10.76], [10.4, 6.03, 4.46], [6.75, 2.83, 4.2], [9.03, 10.02, 1.97], [5.36, 2.16, 2.39], [4.33, 3.58, 11.65], [7.12, 2.24, 7.65], [6.38, 6.89, 9.05], [9.71, 0.27, 5.45], [2.8, 9.41, 8.77], [9.22, 11.74, 7.77], [0.76, 4.73, 11.72], [8.89, 6.37, 2.35], [11.36, 8.44, 8.84], [3.21, 11.31, 0.75], [0.59, 3.21, 3.65], [8.29, 8.48, 5.52], [3.74, 3.34, 5.88], [2.03, 8.09, 10.63], [0.77, 5.54, 3.9], [11.24, 9.99, 1.25], [4.73, 4.48, 8.8], [2.67, 5.45, 7.86], [10.21, 2.71, 2.77], [4.49, 9.4, 5.45], [3.53, 0.85, 2.73], [8.51, 10.43, 4.25], [1.03, 8.32, 0.94], [9.18, 0.33, 0.97], [6.37, 0.19, 1.64], [6.37, 5.03, 4.97], [11.54, 11.77, 8.49], [0.83, 9.91, 7.58], [0.22, 3.68, 7.45], [7.41, 10.4, 8.7], [5.91, 8.34, 0.08], [9.94, 4.33, 6.16], [10.68, 10.66, 10.88], [9.02, 1.66, 10.07], [1.27, 6.12, 1.7], [6.52, 9.09, 6.98], [3.39, 11.63, 8.65], [5.72, 8.52, 3.62], [11.81, 0.2, 2.39], [4.36, 11.76, 4.84], [6.31, 10.78, 3.58], [5.54, 1.74, 5.89], [4.44, 7.95, 1.84], [0.02, 2.19, 9.32], [3.96, 8.02, 7.28], [2.21, 0.35, 6.15], [5.59, 11.7, 9.64], [2.67, 6.56, 4.96], [10.43, 7.77, 6.05], [5.35, 10.71, 11.74], [4.19, 4.98, 4.1], [7.33, 2.75, 0.53], [9.04, 4.22, 1.27], [9.02, 2.48, 4.81], [0.34, 5.76, 9.65], [8.56, 8.68, 10.11], [3.63, 5.77, 1.82], [10.38, 4.25, 11.05], [7.35, 6.93, 4.05], [1.61, 1.86, 2.08], [0.35, 9.28, 5.41], [2.41, 8.83, 4.33], [1.51, 2.59, 5.78], [2.03, 2.81, 11.77], [0.14, 11.52, 4.8], [9.41, 6.23, 8.54], [7.19, 4.57, 7.22], [8.21, 8.22, 0.7], [1.83, 0.17, 10.47], [6.16, 2.14, 9.72]]}}, "density": {"method": "It's an input.", "g_per_cm3": 2.49}, "pressure": {"method": "The static pressure at that density, in r²SCAN+rVV10 by our DFT code.", "known_error": "It was within 1.5 GPa of VASP's in 19 films. It depends on the quench, and isn't a prediction of a deposited film's stress.", "gpa": -1.5}, "thermal_conductivity": {"method": "Calculated by the harmonic theory of Allen and Feldman, in r²SCAN+rVV10 without spin, by our plane-wave PAW DFT code. That relaxed the cell's atoms again at its volume, to 0.003 eV/Å, and found its force constants by perturbation theory, at 500 eV and the k-point (¼, ¼, ¼). They were interpolated to 4×4×4 wavevectors. The long-ranged forces of the Born charges are left out in this cell, where the filled and empty levels at that k-point, which may be a defect's, lie within 0.5 eV, and the levels there are smeared by 0.05 eV. A mode's diffusivity sums its couplings to the others by the heat flux, and we gave that sum's delta function a Gaussian's standard deviation of 1.3 meV, which is four spacings of the lower half of the modes. The modes have Bose–Einstein statistics, and the structure is frozen at every temperature. Anharmonicity, the long free paths of sound waves, any electrons' heat and a film's interfaces are left out.", "known_error": "It failed its check, and can read far too low. For 17 films of silicon nitride, silicon and carbon at room temperature, it gave a median 0.7 of the measured value, and 0.4 to 1.0 for eight in ten. It told them apart no better than one constant does. Hydrogenated silicon came out at a third of the measured value, and a bulk diamond-like carbon at under a tenth. Three carbon films read 0.8 to 1.5 at room temperature, and 0.4 to 0.9 at 100 K.", "cautions": ["Some of these results are doubtful; see the notes after them."], "at_300_k_w_per_m_k": 0.89, "along_x_y_and_z_at_300_k_w_per_m_k": [0.961, 0.854, 0.855], "by_temperature_w_per_m_k": {"100 K": 0.481, "150 K": 0.665, "200 K": 0.776, "250 K": 0.846, "300 K": 0.89, "400 K": 0.941, "500 K": 0.968, "600 K": 0.984}, "notes_on_the_results": {"cautions": ["In this cell, halving or doubling the Gaussian changes the value at 300 K by 13%.", "In this cell, halving or doubling the Gaussian changes the value at 100 K by 22%."]}}, "run_times": ["r²SCAN+rVV10 relaxation, perturbation theory and Allen–Feldman sums in our DFT code (100 atoms): 677 s on 16 vCPUs (AMD EPYC)."]}